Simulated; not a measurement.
{"formula": "TiPdAl5", "space_group": "P4/mmm", "property": "orbital make-up of the electronic states", "method": {"name": "r²SCAN, with Löwdin's projections of the states", "program": "our DFT code", "known_error": "In our tests on 61 crystals, our DFT code and VASP agreed within 0.05 eV on a centre and 1 point on a share nine times in ten, but another choice of orbitals often changes a share by 10 to 60% of itself, and typically moves a centre by 0.1 eV, or by 0.3 for an early metal's d and 0.7 for a metal's p."}, "notes": ["Our DFT code projects the states on free atoms' orbitals, made orthogonal by Löwdin's method, and our own script averages over energy, so counts and shares are approximate.", "A shell's centre is the mean energy of the middle 80% of its filled states, over all its element's atoms, and its marks are the means around their 10% and 90% points. Its count includes its share of the bonds, so a formally empty shell has one too.", "Energies are from the Fermi level, and states are counted down to −12 eV, or −17 for Ti 3d and Al 3p. A shell may have gaps between its marks, so its centre is a mean and needn't be a level. Weight in a distant band can pull a mark far out, and the centre too.", "Densities of states are of both spins, and are converged to about 5%, except beside narrow peaks and in dips. Those at the Fermi level are averaged over about 0.1 eV, so beside a steep edge they take in its tail.", "The rest of the states lies in shells that aren't named, such as most elements' outer s, or in no orbital, as between the atoms. Most metals' empty p shells aren't projected on, so their neighbours' counts and shares take in part of that weight."], "values": {"filled_shells": {"Ti 3d": {"electrons_per_atom": 3.1, "centre_eV": -2.08, "lower_mark_eV": -5.2, "upper_mark_eV": -0.3}, "Pd 4d": {"electrons_per_atom": 9.3, "centre_eV": -5.17, "lower_mark_eV": -6.5, "upper_mark_eV": -3.4}, "Al 3p": {"electrons_per_atom": 2.2, "centre_eV": -4.15, "lower_mark_eV": -8.1, "upper_mark_eV": -1.2}}, "states_at_the_fermi_level_per_eV_per_atom": 0.43, "mean_states_per_eV_per_atom_in_ranges_from_the_fermi_level": {"−1.5 to 0 eV": 0.32, "−0.3 to 0 eV": 0.33, "0 to 0.3 eV": 0.52, "0 to 1.5 eV": 0.58}, "shares_at_the_fermi_level_percent": {"Ti 3d": 45, "Al 3p": 35, "Pd 4d": 4, "the rest": 16}, "states_at_the_fermi_level_per_eV_per_atom_of_its_element": {"Ti 3d": 1.33, "Pd 4d": 0.12, "Al 3p": 0.21}}, "structure": {"cell": {"a": 4.167, "c": 6.555}, "sites": [["Ti", "1a", 0, 0, 0], ["Pd", "1b", 0, 0, 0.5], ["Al", "1c", 0.5, 0.5, 0], ["Al", "4i", 0, 0.5, 0.2824]], "relaxed_in": "r²SCAN", "starting_structure": "a calculated one from the Alexandria database"}, "ground_state": {"method": "r²SCAN", "program": "our DFT code", "energy_above_hull_meV_per_atom": 60, "magnetic_order": "none"}, "notes_on_the_results": {"notes": ["Within 1.5 eV of the Fermi level the density of states, per eV and atom and averaged over about 0.1 eV, is highest (0.78) at +0.90 eV. It stays above half of that from −0.03 to +1.33 eV. Within 1.5 eV of the Fermi level it is lowest (0.23) at −0.80 eV."]}, "run_times": {"this_property": ["Our DFT code, r²SCAN single point with density of states (7 atoms, 486 k-points, 2,560-point k-mesh for the density of states): 20 s on 4 vCPUs (AMD EPYC)."]}}